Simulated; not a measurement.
{"formula": "LiFe(SO4)F", "space_group": "P-1", "property": "refractive index and optical absorption", "method": {"name": "r²SCAN+U by independent particles, moved to HSE06's gap, without excitons, local fields, phonons or spin–orbit coupling", "program": "dft", "known_error": "We have no test on magnets, and in our tests on 54 other crystals with direct gaps over 1.2 eV, it missed the refractive index measured below the gap by 3% on average."}, "notes": ["In a magnet one shift for all transitions is crude, and those within an ion's own shell, which colour many such crystals, are missing.", "The onsets share the error of HSE06's gap. In our tests on 44 magnetic insulators of 3d metals, HSE06 missed the measured gap, mostly an edge of absorption, by 0.7 eV on average, and was usually too wide.", "The remaining notes are on the crystal's structure and ground state.", "In our tests on oxides, the gap in r²SCAN with a U missed measured ones by 0.5 eV on average, and was about as often too wide as too narrow.", "r²SCAN+U can choose the wrong magnetic order, or give one to a crystal that really has none."], "caution": "Some of these results are doubtful; see the notes after them.", "structure": {"cell": {"a": 5.164, "b": 5.507, "c": 7.243, "alpha": 105.97, "beta": 106.98, "gamma": 99.2}, "sites": [["Li", "2i", 0.2816, 0.6418, 0.3021], ["Fe", "1a", 0, 0, 0], ["Fe", "1b", 0, 0, 0.5], ["S", "2i", 0.3202, 0.6411, 0.7486], ["O", "2i", 0.0815, 0.6437, 0.8236], ["O", "2i", 0.2898, 0.7794, 0.597], ["O", "2i", 0.3195, 0.3659, 0.6451], ["O", "2i", 0.4124, 0.2381, 0.0802], ["F", "2i", 0.1205, 0.9054, 0.2528]], "relaxed_in": "r²SCAN+U (U = 2.5 eV on Fe)", "starting_structure": "a calculated one from the Materials Project"}, "values": {"refractive_index_at_long_wavelengths": 1.61, "electronic_permittivity": 2.61, "refractive_index_at_589_nm": 1.63, "refractive_index_at_589_nm_by_polarisation": {"at 15° from c": 1.62, "at 56° from a": 1.63, "at 39° from a": 1.64}, "birefringence_at_long_wavelengths": 0.017, "birefringence_at_589_nm": 0.017, "abbe_number": 66, "onset_of_direct_absorption_at_1_per_μm_eV": 5.08, "onset_above_band_gap_eV": 0.9, "onset_of_direct_absorption_at_10_per_μm_eV": 7.63, "direct_absorption_at_589_nm_per_μm": 0, "efficiency_of_an_ideal_solar_cell_0.5_μm_thick_by_direct_absorption_percent": 0.0}, "ground_state": {"method": "r²SCAN+U", "program": "dft", "energy_above_hull_meV_per_atom": 9, "magnetic_order": "antiferromagnetic"}, "notes_on_the_results": {"notes": ["Every transition is moved up by 0.77 eV, which makes the least direct gap 4.18 eV, as in HSE06. That is also its band gap, to within 0.02 eV.", "The transition across r²SCAN+U's least direct gap is forbidden or nearly so: its Kane energy 2|p|²/m is under 0.01 eV. No transition at that point up to 3.0 eV higher has a mean Kane energy of 1 eV.", "Direct absorption that is under 1 per μm, but can still matter in a thick piece, begins at the least direct gap of 4.18 eV.", "Some polarisation reaches 1 per μm at 5.05 eV, but from 5.22 to 5.80 eV none does, and only at 5.99 eV do they all. The first polarisation lies at 47° from a and the last at 60° from a, 16° apart. In between, the strongest absorption falls back to 0.02 per μm, at 5.32 eV.", "Up to 11 eV, the mean ε₂, smoothed, has a peak of 0.42 at 6.9 eV.", "A weaker band lies below the main absorption, and the onset at 1 per μm may be either's."]}, "run_times": {"this_property": ["HSE06 single point with band energies (32 atoms, 24 k-points, bands at 4 k-points, spin-polarised): 2.3 min on 16 vCPUs (AMD EPYC).", "r²SCAN+U single point with independent-particle optics, 2 runs (32 atoms, 120 k-points, spin-polarised): 3.5 min (1 k-point for the optics, 67 empty bands) and 27 min (105 empty bands) on 16 vCPUs (AMD EPYC).", "Together these used 8.6 vCPU-hours."]}}